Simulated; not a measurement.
{"subject": "cubic SrTiO₃ with Sb on 6.25% of the Ti sites (1.0×10²¹ cm⁻³)", "series": ["Dopants on 6.25% of the Ti sites of cubic SrTiO₃ (1.0×10²¹ cm⁻³)", "Sb on Ti in cubic SrTiO₃"], "host": {"name": "cubic SrTiO₃", "space_group": "Pm-3m", "conventional_vectors_ang": {"a": [3.907, 0.0, 0.0], "b": [0.0, 3.907, 0.0], "c": [0.0, 0.0, 3.907]}, "about": "Its lattice was relaxed beforehand in our DFT code, with r²SCAN. It's kept cubic, as at room temperature, though its octahedra would turn at 0 K.", "conduction_edge_at": "Γ", "valence_edge_at": "R"}, "cell": {"about": "One neutral dopant in a periodic cell with the undoped lattice, so the dopants form an ordered array, all of them substitutional, with no pairs, clusters or compensating defects. It doesn't show whether so much can be dissolved, or how much of it would be active in a real sample. In particular, one neutral dopant can't form a negative DX centre by taking another's electron.", "formula": "Sr16Ti15O48Sb", "nearest_dopants_apart_ang": 11.1, "vectors_ang": [[0.0, 7.813, 7.813], [7.813, 0.0, 7.813], [7.813, 7.813, 0.0]]}, "structure": {"method": "r²SCAN in VASP 6.6.1 (our patched build), on a k-mesh of 3×3×3, through Γ, with our own optimiser. PBEsol first relaxed 6 starts with no symmetry in a cell of 80 atoms: the dopant on its site, with its neighbours moved out or in, with a bond broken in either of two ways, and shaken. r²SCAN then relaxed the lowest few there, each with the symmetry that it nearly had, and the best once more with no symmetry and a bond stretched. A form with less symmetry is taken only if it's lower by about 0.03 eV. In r²SCAN, a dopant whose valence differs from the replaced atom's began with a moment, and unless one is given lost it, or was lower without it. A hybrid's own relaxation, which wasn't run, might trap a carrier that this leaves free.", "site": "Ti site, beside 6 O", "point_group": "m-3m", "keeps_the_site's_symmetry": true, "dopant's_move_ang": 0.0, "bonds_ang": ["O 1.953", "O 1.953", "O 1.953", "O 1.953", "O 1.953", "O 1.953"], "the_replaced_atom's_bonds_ang": ["O 1.953", "O 1.953", "O 1.953", "O 1.953", "O 1.953", "O 1.953"], "atoms_near_the_dopant_ang": ["Sb 0.000 0.000 0.000", "O -1.953 0.000 0.000", "O 0.000 -1.953 0.000", "O 0.000 0.000 -1.953", "O 0.000 0.000 1.953", "O 0.000 1.953 0.000", "O 1.953 0.000 0.000", "Sr -1.984 -1.984 -1.984", "Sr 1.984 1.984 -1.984", "Sr 1.984 -1.984 1.984", "Sr 1.984 1.984 1.984", "Sr -1.984 -1.984 1.984", "Sr -1.984 1.984 -1.984", "Sr -1.984 1.984 1.984", "Sr 1.984 -1.984 -1.984", "Ti 0.000 0.000 3.945", "Ti 0.000 3.945 0.000", "Ti -3.945 0.000 0.000", "Ti 3.945 0.000 0.000", "Ti 0.000 -3.945 0.000", "Ti 0.000 0.000 -3.945"], "notes": ["Some starts went lower by distorting the host throughout the cell, and those forms weren't taken."]}, "lattice_strain": {"method": "r²SCAN in VASP 6.6.1 (our patched build): the doped cell's stress, less the undoped cell's and corrected for the plane waves' cutoff and the forces left on its atoms, over the host's stiffness. This is the strain that would free the cell, to first order, averaged over the dopant's orientations. It includes the free carriers' own effect. The bands below are at the undoped lattice, and the gap's further change is the undoped host's under this strain, in r²SCAN.", "known_error": "Against measured lattices, for 17 dopants in Si, Ge, diamond, GaAs, GaSb and two oxides, the median error in the strain over the dopants' density was 0.25 Å³, or 9%, with every sign right, which passed our check. In those oxides, Nb's in SrTiO₃ was 1% too large, and Sn's in In₂O₃ 37% too small. It has no layered host.", "mean_linear_strain_percent": 0.196, "linear_strain_over_the_dopants'_density_ang3": 1.87, "gap's_further_change_eV": -0.013}, "bands": {"method": "Each method is a self-consistent run in VASP 6.6.1 (our patched build) on the structure above, with a Gaussian smearing of 0.08 eV and no spin–orbit coupling. Our own script unfolds its orbitals by projecting them on the host's Bloch states. A doped cell's band edge is where most of the weight of the host's edge state has gone, so the dopant's own states may lie in the gap beyond it. Where the dopant splits degenerate states, an edge or valley is the mean of those that fold onto one k-point of the cell. Changes are from the same cell with no dopant, and an edge's own shift is against the mean potential at the cores of the host's atoms beyond the dopant's neighbours. A share on an atom is that of the weight within all the atoms' spheres. Carriers count as free where over half of their orbital (or 35%, if that gives a whole number of them) lies on the host's few states nearest the edge, or nearly all on its nearest dozen, and the edge itself holds some. Two filled orbitals that share one such state evenly count as one. The plane waves reach 430 eV, with the PAW files O_GW, Sb_GW, Sr_sv and Ti_sv. The undoped host's Fermi surface for that many carriers comes from fine k-meshes of its primitive cell, in the same method, at 0 K, and gives the rigid bands' values. The unfolded band's shift and slope at 4 pairs of k-points then give the values with the dopant, and those with the same carriers in a uniform background in its place. Those points lie away from the array's Bragg planes, on HSE06's surface for the nearest of 0.5, 1, 2 or 3 carriers in the cell. An ordered array also slows an orbital just by mixing in the host's states that it folds nearby, as a random alloy wouldn't. So the slope is divided by that which the same mixture of up to 14 of the nearest would have in the rigid bands. The Fermi level and the edges keep the array's repulsion between those states, except among nearly level ones, whose mean is taken. The optical mass is ne²/ε₀ωp², with ωp unscreened, so a measured plasma edge lies lower by about √ε∞. It has no enhancement by phonons. None of these functionals has the carriers' dynamical screening, which narrows a real doped crystal's gap, and only the hybrid has part of their exchange. The array folds host states near the conduction edge onto each other, and the dopant's self-consistent potential mixes them. The scattering potential is the root-mean-square matrix element between those that first become nearly level, about 0.09 eV from the edge and 0.80 Å⁻¹ apart, times the cell's volume. Where a second band is nearly level at the same wavevector, the mean includes the element with it too, which may be zero by symmetry. In the Born approximation the rate of scattering between them goes as its square. It isn't a mobility, and says nothing of scattering between other states. It's left out where the dopant mixes them strongly with further levels.", "known_error": "The masses missed our check against measured plasma energies: for 10 pairs of host and dopant, HSE06's median error was 32%, and the meta-GGAs' 19 to 34%. In HSE06, Mo in In₂O₃ got no mass, and counts as a miss. P in Ge was within 1%, Sn in In₂O₃ about 10% too light, C in GaAs 45% too heavy, and Nb in SrTiO₃ 65% too light. Two labs' masses for Al in ZnO themselves differ by a factor of 1.8. The rise of the absorption edge, or of the Fermi level over the valence edge, missed our check: for 10 donors in oxides and GaN, HSE06's was always above the measured one, by a median of 0.24 eV, or 82%, and the meta-GGAs' by 0.23 to 0.29 eV. It had the right order in 39 of the 41 pairs of one lab's samples that differ by over 0.05 eV. The gap's narrowing by carriers missed our check: for Si in β-Ga₂O₃ and Zn in GaAs, HSE06 gave only about 12% of that inferred from measurements, and the meta-GGAs about 5%. In our tests on F in ZnO and Al in Si, a cutoff of 620 eV with finer grids moved the meta-GGAs' change of gap, Fermi level and mass by at most 1%. For Al in 54 atoms of Si, a finer k-mesh moved HSE06's by 3%, 1% and under 1%. The array's shape matters. For 147 dopants in two shapes of cell, scaled to one concentration, r²SCAN's change of gap differed by a median of 0.012 eV (28% of it), and for one in ten by over 0.04 eV, or more than its own size. Between two shapes of cell, for 120 donors and acceptors in r²SCAN, the dopant's effect on the Fermi level differed by a median of 0.006 eV (2% of its depth), and for one in ten by over 0.04 eV (9%). Its effect on the mass differed by under 4% of the mass for nine in ten.", "HSE06, a screened hybrid": {"k_mesh": "2×2×2, through Γ", "spin": "It was run without spin.", "outcome": "Each dopant gives 1 free electron to the host's conduction band, or 1.0×10²¹ cm⁻³.", "undoped_gap_eV": 3.306, "gap_change_eV": 0.164, "conduction_edge": {"shift_eV": 0.077, "weight_kept_percent": 90, "on_the_dopant_percent": 0.1}, "valence_edge": {"shift_eV": -0.087, "weight_kept_percent": 99, "on_the_dopant_percent": 0.0, "split_between": [{"shift_eV": -0.213, "weight_percent": 21}, {"shift_eV": -0.052, "weight_percent": 78}]}, "free_electrons": {"with_the_dopant": {"fermi_level_above_the_conduction_edge_eV": 0.179, "fermi_level_above_the_valence_edge_eV": 3.649, "optical_mass_in_electron_masses": 0.706, "unscreened_plasma_energy_eV": 1.43}, "undoped_in_a_uniform_background": {"gap_change_eV": 0.056, "fermi_level_above_the_conduction_edge_eV": 0.178, "optical_mass_in_electron_masses": 0.678, "unscreened_plasma_energy_eV": 1.46}, "undoped_with_rigid_bands": {"fermi_level_above_the_conduction_edge_eV": 0.167, "optical_mass_in_electron_masses": 0.688, "unscreened_plasma_energy_eV": 1.45, "states_at_the_fermi_level_per_eV_cm3": 1.1e+22}}, "band_at_the_fermi_surface": {"slope_over_the_undoped_band's": 0.98, "at_each_pair_of_k_points": [0.85, 1.0, 1.0, 1.0], "with_only_the_seven_nearest_put_down_to_the_array": 0.95, "with_the_array's_own_slowing": 0.94, "weight_kept_percent": 86, "on_the_dopant_percent": 0.2, "on_the_replaced_atom_when_undoped_percent": 6.1}, "scattering_potential_for_electrons_eV_ang3": 57.0}, "r²SCAN, a meta-GGA": {"k_mesh": "6×6×6, through Γ", "spin": "It was run without spin.", "outcome": "Each dopant gives 1 free electron to the host's conduction band, or 1.0×10²¹ cm⁻³.", "undoped_gap_eV": 2.279, "gap_change_eV": 0.187, "conduction_edge": {"shift_eV": 0.111, "weight_kept_percent": 90, "on_the_dopant_percent": 0.1}, "valence_edge": {"shift_eV": -0.075, "weight_kept_percent": 100, "on_the_dopant_percent": 0.0, "split_between": [{"shift_eV": -0.189, "weight_percent": 17}, {"shift_eV": -0.051, "weight_percent": 82}]}, "free_electrons": {"with_the_dopant": {"fermi_level_above_the_conduction_edge_eV": 0.152, "fermi_level_above_the_valence_edge_eV": 2.618, "optical_mass_in_electron_masses": 0.769, "unscreened_plasma_energy_eV": 1.37}, "undoped_in_a_uniform_background": {"gap_change_eV": 0.088, "fermi_level_above_the_conduction_edge_eV": 0.153, "optical_mass_in_electron_masses": 0.736, "unscreened_plasma_energy_eV": 1.4}, "undoped_with_rigid_bands": {"fermi_level_above_the_conduction_edge_eV": 0.151, "optical_mass_in_electron_masses": 0.732, "unscreened_plasma_energy_eV": 1.4, "states_at_the_fermi_level_per_eV_cm3": 1.3e+22}, "rigid_bands'_change_with_spin_orbit_coupling": {"fermi_level's_depth_eV": 0.01, "optical_mass_percent": 2}}, "band_at_the_fermi_surface": {"slope_over_the_undoped_band's": 0.95, "at_each_pair_of_k_points": [0.84, 0.97, 0.97, 0.97], "with_only_the_seven_nearest_put_down_to_the_array": 0.92, "with_the_array's_own_slowing": 0.91, "weight_kept_percent": 87, "on_the_dopant_percent": 0.2, "on_the_replaced_atom_when_undoped_percent": 6.1}, "scattering_potential_for_electrons_eV_ang3": 41.0}, "TASK, a meta-GGA made for band gaps": {"k_mesh": "6×6×6, through Γ", "spin": "It was run without spin.", "outcome": "Each dopant gives 1 free electron to the host's conduction band, or 1.0×10²¹ cm⁻³.", "undoped_gap_eV": 2.707, "gap_change_eV": 0.202, "conduction_edge": {"shift_eV": 0.122, "weight_kept_percent": 88, "on_the_dopant_percent": 0.1}, "valence_edge": {"shift_eV": -0.081, "weight_kept_percent": 100, "on_the_dopant_percent": 0.0, "split_between": [{"shift_eV": -0.192, "weight_percent": 20}, {"shift_eV": -0.052, "weight_percent": 79}]}, "free_electrons": {"with_the_dopant": {"fermi_level_above_the_conduction_edge_eV": 0.142, "fermi_level_above_the_valence_edge_eV": 3.051, "optical_mass_in_electron_masses": 0.791, "unscreened_plasma_energy_eV": 1.35}, "undoped_in_a_uniform_background": {"gap_change_eV": 0.101, "fermi_level_above_the_conduction_edge_eV": 0.14, "optical_mass_in_electron_masses": 0.759, "unscreened_plasma_energy_eV": 1.38}, "undoped_with_rigid_bands": {"fermi_level_above_the_conduction_edge_eV": 0.137, "optical_mass_in_electron_masses": 0.757, "unscreened_plasma_energy_eV": 1.38, "states_at_the_fermi_level_per_eV_cm3": 1.5e+22}}, "band_at_the_fermi_surface": {"slope_over_the_undoped_band's": 0.96, "at_each_pair_of_k_points": [0.83, 0.98, 0.98, 0.98], "with_only_the_seven_nearest_put_down_to_the_array": 0.93, "with_the_array's_own_slowing": 0.92, "weight_kept_percent": 85, "on_the_dopant_percent": 0.2, "on_the_replaced_atom_when_undoped_percent": 6.1}, "scattering_potential_for_electrons_eV_ang3": 43.0}, "LAK, a meta-GGA made for gaps and bonding": {"k_mesh": "6×6×6, through Γ", "spin": "It was run without spin.", "outcome": "Each dopant gives 1 free electron to the host's conduction band, or 1.0×10²¹ cm⁻³.", "undoped_gap_eV": 2.494, "gap_change_eV": 0.187, "conduction_edge": {"shift_eV": 0.11, "weight_kept_percent": 91, "on_the_dopant_percent": 0.1}, "valence_edge": {"shift_eV": -0.077, "weight_kept_percent": 99, "on_the_dopant_percent": 0.0, "split_between": [{"shift_eV": -0.191, "weight_percent": 17}, {"shift_eV": -0.053, "weight_percent": 82}]}, "free_electrons": {"with_the_dopant": {"fermi_level_above_the_conduction_edge_eV": 0.148, "fermi_level_above_the_valence_edge_eV": 2.829, "optical_mass_in_electron_masses": 0.803, "unscreened_plasma_energy_eV": 1.34}, "undoped_in_a_uniform_background": {"gap_change_eV": 0.09, "fermi_level_above_the_conduction_edge_eV": 0.149, "optical_mass_in_electron_masses": 0.768, "unscreened_plasma_energy_eV": 1.37}, "undoped_with_rigid_bands": {"fermi_level_above_the_conduction_edge_eV": 0.147, "optical_mass_in_electron_masses": 0.765, "unscreened_plasma_energy_eV": 1.37, "states_at_the_fermi_level_per_eV_cm3": 1.3e+22}}, "band_at_the_fermi_surface": {"slope_over_the_undoped_band's": 0.95, "at_each_pair_of_k_points": [0.85, 0.97, 0.97, 0.97], "with_only_the_seven_nearest_put_down_to_the_array": 0.92, "with_the_array's_own_slowing": 0.91, "weight_kept_percent": 88, "on_the_dopant_percent": 0.2, "on_the_replaced_atom_when_undoped_percent": 6.1}, "scattering_potential_for_electrons_eV_ang3": 39.0}, "agreement": "The methods agree on the number of free carriers. At the undoped lattice the gap widens in HSE06, r²SCAN, TASK and LAK. Against the rigid bands', the optical mass changes by no more than 8% in HSE06, r²SCAN, TASK and LAK."}, "run_times": ["PBEsol relaxation of a doped cell in VASP, 6 runs (80 atoms): 748 to 2,439 s each on 8 vCPUs (AMD EPYC, Intel Xeon).", "r²SCAN relaxation of a doped cell in VASP, 3 runs (80 atoms): 609 to 9,428 s each on 32 vCPUs (AMD EPYC).", "r²SCAN bands of the doped cell in VASP (80 atoms): 894 s on 32 vCPUs (AMD EPYC).", "r²SCAN stress of the doped cell in VASP (80 atoms): 2,236 s on 32 vCPUs (Intel Xeon).", "r²SCAN stress of the undoped cell in VASP (80 atoms): 1,286 s on 32 vCPUs (AMD EPYC).", "r²SCAN bands of the undoped cell in VASP (80 atoms): 695 s on 32 vCPUs (AMD EPYC).", "r²SCAN bands of the undoped cell with carriers in a uniform background in VASP (80 atoms): 1,858 s on 32 vCPUs (AMD EPYC).", "TASK bands of the doped cell in VASP (80 atoms): 1,420 s on 32 vCPUs (AMD EPYC).", "TASK bands of the undoped cell in VASP (80 atoms): 1,466 s on 32 vCPUs (Intel Xeon).", "TASK bands of the undoped cell with carriers in a uniform background in VASP (80 atoms): 1,407 s on 32 vCPUs (Intel Xeon).", "LAK bands of the doped cell in VASP (80 atoms): 1,433 s on 32 vCPUs (Intel Xeon).", "LAK bands of the undoped cell in VASP (80 atoms): 1,266 s on 32 vCPUs (AMD EPYC).", "LAK bands of the undoped cell with carriers in a uniform background in VASP (80 atoms): 1,211 s on 32 vCPUs (AMD EPYC).", "HSE06 bands of the doped cell in VASP (80 atoms): 16,519 s on 32 vCPUs (Intel Xeon).", "HSE06 bands of the undoped cell in VASP (80 atoms): 11,108 s on 32 vCPUs (AMD EPYC).", "HSE06 bands of the undoped cell with carriers in a uniform background in VASP (80 atoms): 12,364 s on 32 vCPUs (AMD EPYC)."]}